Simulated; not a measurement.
{"formula": "CH4N2S", "space_group": "Pnma", "property": "spin–orbit splittings at the band edges", "method": {"name": "r²SCAN with spin–orbit coupling", "program": "dft", "known_error": "In our tests on 11 semiconductors with no atom heavier than tellurium, r²SCAN's split-off energies were typically 5% under the measured ones (in Carrier and Wei, arXiv:cond-mat/0403409), while its gaps are usually too narrow, and its spin splittings have had only one test against measurement (Sakano et al., arXiv:1205.3005)."}, "notes": ["The bands, and so the gap, were made self-consistent with spin–orbit coupling, with no atom moved.", "The crystal has an inversion, which with time reversal keeps every level twofold, so no band's spins are split.", "Coordinates of k are in the reciprocal axes of the conventional cell.", "The remaining notes are on the crystal's structure and ground state.", "In a crystal of molecules, the gap in r²SCAN+rVV10 was typically 35 to 45% narrower than by G₀W₀ in our tests."], "values": {"r²SCAN_gap_without_the_coupling_eV": 3.66, "r²SCAN_gap_with_the_coupling_eV": 3.65, "valence_top_at": "zone-boundary point k = (0, 0.5, 0.5)", "conduction_bottom_at": "near k = (0, 0, 0.38)", "valence_spin_splitting_meV": 0, "valence_spin_splitting_coefficient_α_eV_Å": 0, "conduction_spin_splitting_meV": 0, "conduction_spin_splitting_coefficient_α_eV_Å": 0}, "structure": {"cell": {"a": 7.338, "b": 8.417, "c": 5.365}, "sites": [["C", "4c", 0.0992, 0.25, 0.1677], ["H", "8d", 0.0922, 0.009, 0.2133], ["H", "8d", 0.1817, 0.1171, 0.4632], ["N", "8d", 0.1367, 0.1142, 0.2847], ["S", "4c", 0.5094, 0.25, 0.6267]], "relaxed_in": "r²SCAN+rVV10", "starting_structure": "a measured one from the Crystallography Open Database"}, "ground_state": {"method": "r²SCAN+rVV10", "program": "dft", "energy_above_hull_meV_per_atom": 20, "magnetic_order": "none"}, "notes_on_the_results": {"notes": ["Without the coupling, neither edge is a threefold level that lies clear of the other bands, so no split-off energy is given.", "The remaining notes are on the crystal's structure and ground state.", "Its volume ends 8% smaller than in the measured structure from which it began. The calculation leaves out thermal and zero-point expansion."]}, "run_times": {"this_property": ["r²SCAN single point, 2 runs (32 atoms): 7 s (45 k-points) and 10 s (120 k-points) on 4 vCPUs.", "r²SCAN single point with band energies, 2 runs (32 atoms, 45 k-points): 6 s (bands at 21 k-points) and 11 s (bands at 65 k-points) on 16 vCPUs.", "r²SCAN single point with band energies (32 atoms, 45 k-points, bands at 22 k-points): 7 s on 4 vCPUs (Intel Xeon 6975P-C).", "r²SCAN+SOC single point with band energies (32 atoms, 45 k-points, with a search for the band edges over many further k-points): 13 s on 16 vCPUs (AMD EPYC).", "Together these used 9.6 vCPU-minutes."]}}